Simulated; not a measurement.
{"title": "Li dissolved in NbSi₂", "series": ["Guests in NbSi₂, between the sites", "Guests in NbSi₂, on the Nb site", "Guests in NbSi₂, on the Si site", "Li in silicides, between the sites", "Li in silicides, on a metal's site", "Li in silicides, on a non-metal's site"], "method": "Plane-wave PAW DFT in our DFT code, in a neutral periodic cell of the ideal crystal, of fixed size, at 0 K, with no zero-point energy or spin–orbit coupling. The learned potential PET-OMat-S 1.0 proposed starting structures, and gives none of the values. r²SCAN relaxed them with quicker settings: a 2×2×2 k-mesh, a smearing of 0.2 eV, coarser grids, larger cores for a host's late metals, and plane waves that fade out around 390 eV. r²SCAN's energies are single points at those structures, on a 5×5×5 mesh (interpolated from a coarser one) with that cutoff at 390 eV and a search for lower electronic and magnetic states, and are extrapolated from a smearing of 0.1 eV to none. PBEsol, RPBE and optB86b-vdW gave single points on the coarse mesh, with spin only where r²SCAN has moments and with those structures stretched to each one's own lattice, and take r²SCAN's correction for the mesh.", "definitions": "A solution energy is that of putting one guest atom in the crystal, and is positive where that costs energy. The guest comes from body-centred cubic Li. A removed host atom goes to a reservoir at either of two limits. Each is where the host meets that pure element (body-centred cubic Nb; diamond-cubic Si) or, if that comes first, where the other element's vacancies cost nothing. Each method has its own limits, which are named as in r²SCAN. These are outer bounds, which ignore antisites, the host's other compounds and any that the guest would form. A relaxation volume is by how much the defect would swell the crystal at a fixed shape (which the bulk modulus also assumes), from the cell's pressure. The strain energy is roughly what that swelling would take off the solution energy, and hasn't been taken off. A route's highest saddle includes the making of any vacancy, and so is its activation energy in equilibrium, along its easiest direction. Routes and sites that aren't listed aren't compared, and may be lower.", "known_errors": "These solution energies haven't been checked against measurements. Interstitials' barriers in compounds haven't been checked against measurements. In compounds, activation energies were on average 51% off the measured ones, and 9 of 10 were too high. That misses our mark for the values. In tests, a final mesh 1.6 times as dense moved 9 solution energies by 0.03 eV on average (0.9% of their size, and 0.06 eV at most). Cells of twice the size moved 15 solution energies by 0.05 eV on average (1.4% of their size, and 0.19 eV at most). VASP in our DFT code's place moved 9 solution energies by 0.01 eV on average (0.3% of their size, and 0.03 eV at most).", "host": {"name": "NbSi₂", "structure": "CrSi₂ type", "space_group": "P6_222 (180)", "r²SCAN lattice constants, Å": [4.795, 4.795, 6.582], "r²SCAN bulk modulus, GPa": 185, "supercell": "162 sites, at least 13.16 Å from their images", "formation energy, eV per atom": {"r²SCAN": -0.54, "PBEsol": -0.66, "RPBE": -0.53, "optB86b-vdW": -0.53}, "r²SCAN mean Bader charges, e": {"Nb": 0.9, "Si": -0.45}, "r²SCAN chemical potentials, in eV from the pure elements'": {"Nb-rich": {"Nb": 0.0, "Si": -0.8}, "Si-rich": {"Nb": -1.61, "Si": 0.0}}}, "sites": {"on the Nb site": {"solution energy, eV": {"against pure Nb": {"r²SCAN": 2.68, "PBEsol": 2.51, "RPBE": 2.41, "optB86b-vdW": 2.37}, "Nb-rich": {"r²SCAN": 2.68, "PBEsol": 2.51, "RPBE": 2.41, "optB86b-vdW": 2.37}, "Si-rich": {"r²SCAN": 1.08, "PBEsol": 0.53, "RPBE": 0.83, "optB86b-vdW": 0.78}}, "agreement": "r²SCAN, PBEsol, RPBE and optB86b-vdW put its value against pure Nb from 2.37 to 2.68 eV, a spread of 12% of r²SCAN's value.", "in r²SCAN": {"guest's nearest atoms' distances, Å": {"Si": [2.57, 2.57, 2.57, 2.57, 2.7, 2.7, 2.71, 2.71, 2.87, 2.87], "Nb": [3.26, 3.26, 3.26, 3.26]}, "guest's Bader charge, e": 0.85, "guest's Bader volume, Å³": 3.0, "guest's moment, μB": 0.0, "relaxation volume, Å³": -0.9, "those distances in the perfect crystal, Å": {"Si": [2.61, 2.61, 2.61, 2.61, 2.74, 2.74, 2.74, 2.74, 2.84, 2.84], "Nb": [3.25, 3.25, 3.25, 3.25]}, "guest's distance from the site, Å": 0.0, "largest move of a host atom, Å": 0.1, "strain energy of the fixed cell, eV": 0.0, "atoms around the guest (x y z from it, Å)": "Si -1.16 0.66 -2.19; Si 1.16 -0.66 -2.19; Si 1.16 0.66 2.20; Si -1.16 -0.66 2.20; Si 2.37 -1.29 0.02; Si -2.37 1.29 0.02; Si 2.37 1.30 -0.01; Si -2.37 -1.30 -0.01; Si 0.00 2.87 0.00; Si 0.00 -2.87 0.00; Nb 1.19 2.08 -2.21; Nb -1.19 -2.08 -2.21; Nb -1.19 2.08 2.21; Nb 1.19 -2.08 2.21"}}, "on the Si site": {"solution energy, eV": {"against pure Si": {"r²SCAN": 1.17, "PBEsol": 1.42, "RPBE": 1.11, "optB86b-vdW": 1.13}, "Nb-rich": {"r²SCAN": 0.36, "PBEsol": 0.43, "RPBE": 0.32, "optB86b-vdW": 0.33}, "Si-rich": {"r²SCAN": 1.17, "PBEsol": 1.42, "RPBE": 1.11, "optB86b-vdW": 1.13}}, "agreement": "r²SCAN, PBEsol, RPBE and optB86b-vdW put its value against pure Si from 1.11 to 1.42 eV, a spread of 26% of r²SCAN's value.", "in r²SCAN": {"guest's nearest atoms' distances, Å": {"Si": [2.53, 2.53, 2.66, 2.7, 2.7, 3.14, 3.14, 3.23, 3.24], "Nb": [2.68, 2.68, 2.82, 2.82, 2.86]}, "guest's Bader charge, e": 0.82, "guest's Bader volume, Å³": 2.9, "guest's moment, μB": 0.0, "relaxation volume, Å³": 2.3, "those distances in the perfect crystal, Å": {"Si": [2.56, 2.56, 2.63, 2.84, 2.84, 3.16, 3.16], "Nb": [2.61, 2.61, 2.74, 2.74, 2.84]}, "guest's distance from the site, Å": 0.06, "largest move of a host atom, Å": 0.11, "strain energy of the fixed cell, eV": 0.0, "atoms around the guest (x y z from it, Å)": "Si -0.05 -1.32 -2.16; Si -1.17 0.62 2.16; Si -2.30 -1.33 0.00; Nb 0.00 1.42 -2.27; Nb 1.23 -0.71 2.27; Si 0.06 2.70 0.00; Si 2.37 -1.30 0.00; Nb -2.43 1.41 0.01; Nb 0.01 -2.82 -0.01; Nb 2.48 1.43 0.00; Si -1.17 -1.96 2.15; Si -2.29 -0.03 -2.15; Si 2.39 -0.02 -2.17; Si 1.18 2.09 2.17"}}, "added, as an interstitial": {"solution energy, eV": {"r²SCAN": 2.38, "PBEsol": 2.39, "RPBE": 2.39, "optB86b-vdW": 2.3}, "agreement": "r²SCAN, PBEsol, RPBE and optB86b-vdW put it from 2.30 to 2.39 eV, a spread of 4% of r²SCAN's value.", "in r²SCAN": {"form": "The guest lies off the sites, 1.79 Å from the nearest.", "guest's nearest atoms' distances, Å": {"Si": [2.09, 2.09, 2.09, 2.09], "Nb": [2.63, 2.63, 2.63, 2.63]}, "guest's Bader charge, e": 0.75, "guest's Bader volume, Å³": 2.3, "guest's moment, μB": 0.0, "relaxation volume, Å³": 9.7, "atoms around the guest (x y z from it, Å)": "Si 1.48 -0.76 1.26; Si -1.48 0.76 1.26; Si 1.48 0.76 -1.26; Si -1.48 -0.76 -1.26; Nb 1.21 2.07 1.09; Nb -1.21 -2.07 1.09; Nb -1.21 2.07 -1.09; Nb 1.21 -2.07 -1.09; Nb 0.00 0.00 3.27; Nb 0.00 0.00 -3.28", "strain energy of the fixed cell, eV": 0.02}}}, "compared": {"Nb-rich": {"lowest of these sites": {"r²SCAN": "Si site", "PBEsol": "Si site", "RPBE": "Si site", "optB86b-vdW": "Si site"}, "each route's highest saddle over the guest on its lowest site, eV": {"as an interstitial": {"r²SCAN": 3.13, "PBEsol": 3.17, "RPBE": 3.13, "optB86b-vdW": 3.09}, "by Si vacancies": {"r²SCAN": 2.37, "PBEsol": 2.54, "RPBE": 2.19, "optB86b-vdW": 2.29}}, "lowest of these routes": {"r²SCAN": "by Si vacancies", "PBEsol": "by Si vacancies", "RPBE": "by Si vacancies", "optB86b-vdW": "by Si vacancies"}}, "Si-rich": {"lowest of these sites": {"r²SCAN": "Nb site", "PBEsol": "Nb site", "RPBE": "Nb site", "optB86b-vdW": "Nb site"}, "each route's highest saddle over the guest on its lowest site, eV": {"as an interstitial": {"r²SCAN": 2.42, "PBEsol": 3.07, "RPBE": 2.62, "optB86b-vdW": 2.65}, "by Si vacancies": {"r²SCAN": 3.26, "PBEsol": 4.41, "RPBE": 3.27, "optB86b-vdW": 3.44}}, "lowest of these routes": {"r²SCAN": "as an interstitial", "PBEsol": "as an interstitial", "RPBE": "as an interstitial", "optB86b-vdW": "as an interstitial"}}}, "run_times": ["r²SCAN relaxation of the perfect supercell, in our DFT code (162 atoms): 75 s on 16 vCPUs (AMD EPYC).", "r²SCAN single points at the full cutoff, on the fine mesh with a search for lower electronic states, and on the coarse mesh, in our DFT code, 6 runs (162 to 163 atoms): 33 to 42 s each on one H100.", "single points in PBEsol, RPBE, optB86b-vdW, in our DFT code, 4 runs (162 to 163 atoms): 10 to 29 s each on one H100.", "relaxations of a reference crystal or molecule in each functional, in our DFT code, 8 runs (1 to 9 atoms): 5 to 38 s each on 8 vCPUs (AMD EPYC).", "a search for single sites' forms with the learned potential PET-OMat-S 1.0, which only proposes structures, 2 runs (162 atoms): 77 to 90 s each on 4 vCPUs (AMD EPYC).", "r²SCAN relaxations of one site, in our DFT code, 2 runs (162 atoms): 126 to 175 s each on 8 vCPUs (AMD EPYC 9755, Intel Xeon 6975P-C).", "a search for forms and paths with the learned potential PET-OMat-S 1.0, which only proposes structures (163 atoms): 1,008 s on 8 vCPUs (AMD EPYC).", "a stretch of the search for the lowest path, which is many r²SCAN relaxations and elastic bands, in our DFT code (163 atoms): 181 s on one H100."]}